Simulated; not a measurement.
{"formula": "Mn4CoZnN2", "space_group": "P-6m2", "property": "electric field gradients and quadrupole couplings", "method": {"name": "r²SCAN", "program": "dft", "known_error": "In our tests on 74 crystals, none a known magnet or with a U, 83 quadrupole couplings lay typically 10% from the measured ones, but small ones can be far off, and in four salts with nearly degenerate d orbitals Fe's Mössbauer splittings were mostly 1.6 to 3 times too large."}, "notes": ["The gradients are for atoms at rest. Vzz is the tensor's principal value of largest size. A coupling is the size of eQVzz/h, for the isotope's tabulated quadrupole moment Q (Stone, IAEA, INDC(NDS)-0833, 2021). A site's number counts its element's sites in the structure's order.", "The gradients are those of the magnetic state, whose order, uneven filling of the orbitals or slight distortion can give a site a gradient or an asymmetry that the structure's symmetry forbids. Where it makes a site's atoms differ, the largest is given. An NQR line leaves out the hyperfine field of that order, which would split it.", "The remaining notes are on the crystal's structure and ground state.", "r²SCAN can give a metal moments that are too large, or that the real one lacks, and can choose the wrong order.", "r²SCAN's large moments on Mn made several metals' volumes over 5% too large in our tests."], "caution": "Some of these results are doubtful; see the notes after them.", "values": {"sites": {"Mn1": {"Vzz_1e21_V_per_m2": 1.08, "asymmetry": 0.85, "isotope": "55Mn", "quadrupole_coupling_size_MHz": 8.58, "highest_NQR_line_MHz": 2.33}, "Mn2": {"Vzz_1e21_V_per_m2": -1.72, "asymmetry": 0.93, "isotope": "55Mn", "quadrupole_coupling_size_MHz": 13.7, "highest_NQR_line_MHz": 3.67}, "Co": {"Vzz_1e21_V_per_m2": -4.7, "asymmetry": 0.95, "Vzz_axis": "along c", "isotope": "59Co", "quadrupole_coupling_size_MHz": 47.7, "highest_NQR_line_MHz": 9.22}, "Zn": {"Vzz_1e21_V_per_m2": -5.64, "asymmetry": 0.02, "isotope": "67Zn", "quadrupole_coupling_size_MHz": 16.6, "highest_NQR_line_MHz": 4.99}, "N": {"Vzz_1e21_V_per_m2": -0.96, "asymmetry": 0.25, "isotope": "14N", "quadrupole_coupling_size_MHz": 0.474, "highest_NQR_line_MHz": 0.385}}}, "structure": {"cell": {"a": 2.842, "c": 12.908}, "sites": [["Mn", "2g", 0, 0, 0.3337], ["Mn", "2h", "1/3", "2/3", 0.151], ["Co", "1a", 0, 0, 0], ["Zn", "1d", "1/3", "2/3", 0.5], ["N", "2i", "2/3", "1/3", 0.2456]], "relaxed_in": "r²SCAN", "starting_structure": "a calculated one from the Open Quantum Materials Database"}, "ground_state": {"method": "r²SCAN", "program": "dft", "energy_above_hull_meV_per_atom": 115, "magnetic_order": "antiferromagnetic"}, "notes_on_the_results": {"notes": ["By Löwdin's projections, Co's d orbitals hold 7.76 electrons, and dxy + dx²−y² − (dxz + dyz)/2 − dz² is −0.15, with z along the axis of Vzz. These counts move charge from anions to cations, so they compare only between sites with like neighbours, and to about 0.03 electron. A positive imbalance makes Vzz more positive, but uneven p orbitals, which aren't counted, often outweigh it.", "At Mn1, Mn2, Zn and N, a coarser mesh of k-points may change the gradient by up to a quarter, or by 0.04 × 10²¹ V/m² where it is small.", "Where the asymmetry is near 1, Vzz's sign and axis say little.", "The remaining notes are on the crystal's structure and ground state.", "In its magnetic order, a distortion strains the crystal by up to 0.5% and shifts atoms by up to 0.08 Å, which is averaged out in the structure that is given."]}, "run_times": {"this_property": ["r²SCAN single point with electric field gradients, 2 runs (16 atoms, spin-polarised): 53 s (480 k-points) and 97 s (1,020 k-points) on 16 vCPUs (AMD EPYC).", "r²SCAN single point (16 atoms, 648 k-points, spin-polarised): 91 s on 16 vCPUs (AMD EPYC).", "Together these used 64 vCPU-minutes."]}}